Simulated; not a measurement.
{"formula": "CsRb2IrCl6", "space_group": "Pmmn", "property": "electric field gradients and quadrupole couplings", "method": {"name": "r²SCAN+rVV10", "program": "dft", "known_error": "These runs use's own PAW data, which differ from the ground state's."}, "notes": ["The gradients are for atoms at rest. Vzz is the tensor's principal value of largest size. A coupling is the size of eQVzz/h, for the isotope's tabulated quadrupole moment Q (Stone, IAEA, INDC(NDS)-0833, 2021). A site's number counts its element's sites in the structure's order.", "Spin–orbit coupling is left out, which can move the gradients at and beside Ir. In our tests it moved some heavy elements' by next to nothing, and Bi's in Bi₂Se₃ by over half.", "The remaining notes are on the crystal's structure and ground state.", "In our tests on compounds of Rh, Ir, Pd, Pt or Au with oxygen or a halogen, the gap in r²SCAN+rVV10 was typically 30 to 50% narrower than HSE06's, which may itself be too wide.", "With spin–orbit coupling a gap in r²SCAN+rVV10 is usually too narrow, so it needn't be nearer the real one than the gap without."], "structure": {"origin_choice": 2, "cell": {"a": 6.991, "b": 10.688, "c": 8.973}, "sites": [["Cs", "2a", 0.25, 0.25, 0.1671], ["Rb", "4e", 0.25, 0.0385, 0.6683], ["Ir", "2b", 0.25, 0.75, 0.3233], ["Cl", "4e", 0.25, 0.53, 0.3197], ["Cl", "4f", 0.5124, 0.25, 0.8621], ["Cl", "4f", 0.5171, 0.25, 0.4852]], "relaxed_in": "r²SCAN+rVV10", "starting_structure": "a calculated one from the Alexandria database"}, "values": {"sites": {"Cs": {"Vzz_1e21_V_per_m2": 5.14, "asymmetry": 0.75, "isotope": "133Cs", "quadrupole_coupling_size_MHz": 0.427, "highest_NQR_line_MHz": 0.086}, "Rb": {"Vzz_1e21_V_per_m2": 3.03, "asymmetry": 0.45, "isotope": "87Rb", "quadrupole_coupling_size_MHz": 9.77, "highest_NQR_line_MHz": 5.05}, "Ir": {"Vzz_1e21_V_per_m2": 0.73, "asymmetry": 0.03, "Vzz_axis": "along c", "isotope": "191Ir", "quadrupole_coupling_size_MHz": 14.4, "highest_NQR_line_MHz": 7.19}, "Cl1": {"Vzz_1e21_V_per_m2": 18.5, "asymmetry": 0.1, "isotope": "35Cl", "quadrupole_coupling_size_MHz": 36.5, "highest_NQR_line_MHz": 18.3}, "Cl2": {"Vzz_1e21_V_per_m2": 19.4, "asymmetry": 0.04, "isotope": "35Cl", "quadrupole_coupling_size_MHz": 38.4, "highest_NQR_line_MHz": 19.2}, "Cl3": {"Vzz_1e21_V_per_m2": 18.3, "asymmetry": 0.0, "isotope": "35Cl", "quadrupole_coupling_size_MHz": 36.2, "highest_NQR_line_MHz": 18.1}}}, "ground_state": {"method": "r²SCAN+rVV10", "program": "dft", "energy_above_hull_meV_per_atom": 53, "magnetic_order": "none"}, "notes_on_the_results": {"notes": ["By Löwdin's projections in the DFT code, Ir's d orbitals hold 7.65 electrons, and dxy + dx²−y² − (dxz + dyz)/2 − dz² is +0.03, with z along the axis of Vzz. These counts move charge from anions to cations, so they compare only between sites with like neighbours, and to about 0.03 electron. A positive imbalance makes Vzz more positive, but uneven p orbitals, which aren't counted, often outweigh it.", "The gradient at Ir is less sure than the known error says."]}, "run_times": {"this_property": ["r²SCAN+rVV10 single point with electric field gradients (20 atoms, 72 k-points): 55 s on 4 vCPUs (Intel Xeon).", "r²SCAN+rVV10 single point (20 atoms, 72 k-points): 23 s on 16 vCPUs (Intel Xeon).", "Together these used 9.8 vCPU-minutes."]}}